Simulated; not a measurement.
{"formula": "VNiGa", "space_group": "I4mm", "property": "electric field gradients and quadrupole couplings", "method": {"name": "r²SCAN", "program": "our DFT code", "known_error": "In our tests on 74 crystals, none a known magnet or with a U, 83 quadrupole couplings lay typically 10% from the measured ones, but small ones can be far off, and in four salts with nearly degenerate d orbitals Fe's Mössbauer splittings were mostly 1.6 to 3 times too large."}, "notes": ["The gradients are for atoms at rest. Vzz is the tensor's principal value of largest size. A coupling is the size of eQVzz/h, for the isotope's tabulated quadrupole moment Q (Stone, IAEA, INDC(NDS)-0833, 2021).", "The gradient at Ni is less sure than the known error says. In our repeats of gradients over 0.3 × 10²¹ V/m² that passed our other checks, our DFT code's and VASP's sizes differed by over a quarter at 17 of 48 sites of Ni and 12 of 44 of Ir, against 4% of all others.", "The gradients are those of the magnetic state, whose order, uneven filling of the orbitals or slight distortion can give a site a gradient or an asymmetry that the structure's symmetry forbids. Where it makes a site's atoms differ, the largest is given. An NQR line leaves out the hyperfine field of that order, which would split it.", "The remaining notes are on the crystal's structure and ground state.", "r²SCAN can give a metal moments that are too large, or that the real one lacks, and can choose the wrong order."], "caution": "Some of these results are doubtful; see the notes after them.", "structure": {"cell": {"a": 2.693, "c": 10.42}, "sites": [["V", "2a", 0, 0, 0], ["Ni", "2a", 0, 0, 0.3356], ["Ga", "2a", 0, 0, 0.6824]], "relaxed_in": "r²SCAN", "starting_structure": "a calculated one from the Alexandria database"}, "values": {"sites": {"V": {"Vzz_1e21_V_per_m2": 2.19, "asymmetry": 0.28, "isotope": "51V", "quadrupole_coupling_size_MHz": 2.76, "highest_NQR_line_MHz": 0.586}, "Ni": {"Vzz_1e21_V_per_m2": -0.67, "asymmetry": 0.07, "isotope": "61Ni", "quadrupole_coupling_size_MHz": 2.61, "highest_NQR_line_MHz": 1.31}, "Ga": {"Vzz_1e21_V_per_m2": -3.87, "asymmetry": 0.11, "Vzz_axis": "along c", "isotope": "69Ga", "quadrupole_coupling_size_MHz": 16.0, "highest_NQR_line_MHz": 8.01}}}, "ground_state": {"method": "r²SCAN", "program": "our DFT code", "energy_above_hull_meV_per_atom": 59, "magnetic_order": "antiferromagnetic"}, "notes_on_the_results": {"notes": ["By Löwdin's projections, Ga's p orbital along the axis of Vzz holds 0.99 electrons, and the two across it 0.80 each on average. These counts move charge from anions to cations, so they compare only between sites with like neighbours, and to about 0.03 electron. In our tests an imbalance of under 0.2 electron followed the gradient poorly.", "At V and Ni, a coarser mesh of k-points may change the gradient by up to a quarter, or by 0.04 × 10²¹ V/m² where it is small.", "The remaining notes are on the crystal's structure and ground state.", "The crystal lies 59 meV per atom above another structure of this formula, one from Alexandria in space group P6_3/mmc.", "In its magnetic order, a distortion strains the crystal by up to 0.6%, which is averaged out in the structure that is given."]}, "run_times": {"this_property": ["Our DFT code, r²SCAN single point with electric field gradients, 2 runs (6 atoms, spin-polarised): 56 s (2,496 k-points) and 2.0 min (5,400 k-points) on 16 vCPUs (AMD EPYC).", "Our DFT code, r²SCAN single point (6 atoms, 1,200 k-points, spin-polarised): 2.9 min on 4 vCPUs (AMD EPYC).", "Together these used 58 vCPU-minutes."]}}